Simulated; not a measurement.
{"formula": "Ta3Nb", "space_group": "P4/mmm", "property": "plasma frequency and Fermi velocity", "method": {"name": "r²SCAN", "program": "The DFT code and BoltzTraP2 26.3.1", "known_error": "In our tests on 28 metals, its plasma frequencies missed the measured ones by 13% in the median and were mostly too high, most of all in the magnets Fe and FeSn, at 1.7 and 2.6 times the measured."}, "notes": ["BoltzTraP2 interpolated the bands from 270 irreducible k-points. The sums over the Fermi surface are at 300 K, without spin–orbit coupling. The plasma frequency is Drude's, unscreened. All electrons are taken to have one mean free path λ, which isn't calculated. Correlations that make electrons heavier are left out."], "structure": {"cell": {"a": 4.674, "c": 3.304}, "sites": [["Ta", "1a", 0, 0, 0], ["Ta", "2e", 0, 0.5, 0.5], ["Nb", "1c", 0.5, 0.5, 0]], "relaxed_in": "r²SCAN", "starting_structure": "a calculated one from the Alexandria database"}, "values": {"plasma_frequency_eV": 8.38, "rms_fermi_velocity_1e5_m_per_s": 6.1, "resistivity_times_mean_free_path_1e-16_ohm_m2": 4.56, "lowest_plasma_frequency_eV": 8.26, "highest_plasma_frequency_eV": 8.61, "resistivity_times_mean_free_path_along_best_axis_1e-16_ohm_m2": 4.23, "resistivity_times_mean_free_path_along_worst_axis_1e-16_ohm_m2": 4.75}, "ground_state": {"method": "r²SCAN", "program": "dft", "energy_above_hull_meV_per_atom": 9, "magnetic_order": "none"}, "notes_on_the_results": {"notes": ["The plasma frequency is 8.26 eV in the ab plane and 8.61 along c, with a root mean square of 8.38. On their own k-mesh, these sums have 1.30 states per eV and atom at the Fermi level.", "The resistivity times λ is 4.75 × 10⁻¹⁶ Ω m² in the ab plane and 4.23 along c, with a harmonic mean of 4.56."]}, "run_times": {"this_property": ["r²SCAN single point with band energies, 3 runs (4 atoms, 588 k-points): from 6 s (bands at 110 k-points) to 11 s (bands at 320 k-points) on 4 vCPUs (AMD EPYC), summing to 24 s.", "BoltzTraP2, band interpolation and Boltzmann transport, 2 runs (4 atoms, 6 bands): 17 s (110 irreducible k-points) and 18 s (270 irreducible k-points) on 4 vCPUs (AMD EPYC).", "Together these used 3.9 vCPU-minutes."]}}